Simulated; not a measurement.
{"formula": "Cd3In", "space_group": "Pm-3m", "property": "relaxed structure and formation energy", "method": {"name": "r²SCAN", "program": "dft", "known_error": "On alloys and other crystals with few anions or none in our tests, it missed measured formation enthalpies by 0.05 eV per atom and volumes by 1.5% on average. Its competing phases and elements may have used one too. Put on one zero, their energies agreed within 0.13 meV per atom in nine of ten, but about one magnetic run in fifty ended in another state."}, "notes": ["A learned potential took the relaxation's first steps, and DFT finished it. No distortion of lower symmetry was looked for, except any that an order of spins or orbitals brings, so the crystal may be unstable against one.", "The hull is built from a list of measured and predicted phases of these elements, in the same method. Most of those were relaxed by a learned potential and then loosely by DFT, which in a few left the potential's cell as it was.", "The states at the Fermi level are averaged over about 0.1 eV.", "The formation energy is relative to hcp Cd and tetragonal In."], "caution": "Some of these results are doubtful; see the notes after them.", "structure": {"cell": {"a": 4.497}, "sites": [["Cd", "3c", 0, 0.5, 0.5], ["In", "1a", 0, 0, 0]], "relaxed_in": "r²SCAN", "before_relaxation": {"source": "a calculated one from the Materials Project", "space_group": "Pm-3m", "cell": {"a": 4.497}, "sites": [["Cd", "3c", 0, 0.5, 0.5], ["In", "1a", 0, 0, 0]]}}, "values": {"formation_energy_eV_per_atom": 0.027, "energy_above_hull_meV_per_atom": 27, "cohesive_energy_eV_per_atom": 1.37, "band_gap_eV": 0.0, "states_at_fermi_level_per_eV_per_atom": 0.31, "unenhanced_sommerfeld_coefficient_mJ_per_K2_per_mol_of_atoms": 0.73, "density_g_per_cm3": 8.25, "volume_Å3_per_atom": 22.74, "magnetic_order": "none", "dimensions_of_bonding": 3, "is_polar": false, "nearest_neighbours_Å": {"Cd–Cd": 3.18, "Cd–In": 3.18}, "neighbours": {"Cd": "8 Cd at 3.18 Å and 4 In at 3.18 Å [cuboctahedron]", "In": "12 Cd at 3.18 Å [cuboctahedron]"}, "lowest_mixture_of_other_formulas": [{"formula": "Cd", "share_of_atoms": 0.75}, {"formula": "In", "share_of_atoms": 0.25}], "energy_above_that_mixture_meV_per_atom": 27}, "notes_on_the_results": {"notes": ["In a separate calculation of its elastic constants at 0 K, a strain lowered the structure's energy, so it came out mechanically unstable. These values are for it undistorted.", "Another structure of this formula, one built by analogy with a form of Hg₃In, in space group C222, lies 4 meV per atom above the crystal, which counts as a tie, and its volume is about 3% larger.", "The relaxed crystal is itself among the listed phases, one from the Materials Project, and the Materials Project or the COD lists a sample in its space group.", "No lower state came from starting with parallel spins."]}, "run_times": {"relaxation_and_ground_state": ["r²SCAN single point, 4 runs (4 atoms): from 5 s (5×5×5 k-mesh, spin-polarised) to 6 s (500 k-points, spin-polarised, light settings) on 4 vCPUs (AMD EPYC), summing to 22 s.", "r²SCAN relaxation (4 atoms, 500 k-points, 4 steps): 9 s on 4 vCPUs (AMD EPYC).", "r²SCAN relaxation (4 atoms, 2,916 k-points, 5 steps): 7 s on 16 vCPUs (AMD EPYC).", "r²SCAN single point with band energies (4 atoms, 500 k-points, bands at 118 k-points): 9 s on 4 vCPUs (AMD EPYC).", "Together these used 4.5 vCPU-minutes."]}}